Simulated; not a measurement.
{"formula": "AgCuOsCl6", "space_group": "P-31c", "property": "relaxed structure and formation energy", "method": {"name": "r²SCAN", "program": "dft", "known_error": "On oxides and halides in our tests, it missed measured formation enthalpies by 0.07 eV per atom and volumes by 1% on average. Its competing phases and elements may have used any of our builds. Put on one zero, their energies agreed within 0.13 meV per atom in nine of ten, but about one magnetic run in fifty ended in another state."}, "notes": ["A learned potential took the relaxation's first steps, and DFT finished it. No distortion of lower symmetry was looked for, except any that an order of spins or orbitals brings, so the crystal may be unstable against one.", "The values with spin–orbit coupling rest on a further run, with no atom moved and the spins started along c. All the others leave it out.", "The hull is built from a list of measured and predicted phases of these elements, in the same method. Most of those were relaxed by a learned potential and then loosely by DFT, which in a few left the potential's cell as it was.", "In our tests the cohesive energies of 22 transition metals missed by 0.4 eV per atom on average, and a compound carries its elements' errors in proportion.", "The formation energy is relative to fcc Ag, fcc Cu, hcp Os and Cl₂ molecules.", "Our list of phases has no other structure of this formula, so none was compared.", "r²SCAN binds monovalent Cu in halides too weakly against divalent Cu and the metal, by 0.3 to 0.5 eV for each Cu atom in our tests against measurement. So it makes the real CuCl, CuBr and CuI unstable, and halides with less Cu too stable.", "The magnetic orders were compared without spin–orbit coupling, which is strong on Os, and can change which is lowest.", "r²SCAN can choose the wrong magnetic order, or give one to a crystal that really has none."], "caution": "Some of these results are doubtful; see the notes after them.", "structure": {"cell": {"a": 6.23, "c": 11.627}, "sites": [["Ag", "2b", 0, 0, 0], ["Cu", "2c", "1/3", "2/3", 0.25], ["Os", "2d", "2/3", "1/3", 0.25], ["Cl", "12i", 0.0139, 0.3652, 0.636]], "relaxed_in": "r²SCAN", "before_relaxation": {"source": "a calculated one from the Alexandria database", "space_group": "P-31c", "cell": {"a": 6.319, "c": 11.76}, "sites": [["Ag", "2b", 0, 0, 0], ["Cu", "2c", "1/3", "2/3", 0.25], ["Os", "2d", "2/3", "1/3", 0.25], ["Cl", "12i", 0.0162, 0.3685, 0.637]]}}, "values": {"formation_energy_eV_per_atom": -0.626, "energy_above_hull_meV_per_atom": 34, "cohesive_energy_eV_per_atom": 3.15, "band_gap_eV": 0.07, "gap_is_direct": true, "least_direct_gap_eV": 0.07, "density_g_per_cm3": 4.88, "volume_Å3_per_atom": 21.71, "magnetic_order": "antiferromagnetic", "kind_of_order_is_decided_in_this_method": true, "net_moment_μB_per_formula_unit": 0.0, "formation_energy_with_spin_orbit_eV_per_atom": -0.636, "band_gap_with_spin_orbit_eV": 0.09, "dimensions_of_bonding": 3, "is_polar": false, "nearest_neighbours_Å": {"Os–Cl": 2.35, "Cu–Cl": 2.46, "Ag–Cl": 2.74}, "neighbours": {"Ag": "6 Cl at 2.74 Å [AgCl₆ octahedron]", "Cu": "6 Cl at 2.46 Å [CuCl₆ octahedron, angles 81 to 94°]", "Os": "6 Cl at 2.35 Å [OsCl₆ octahedron, angles 85 to 92°]", "Cl": "1 Os at 2.35 Å, 1 Cu at 2.46 Å and 1 Ag at 2.74 Å"}, "shortest_distances_of_other_pairs_Å": {"Cu–Os": 3.6}, "lowest_mixture_of_other_formulas": [{"formula": "CuCl2", "space_group": "C2/m", "share_of_atoms": 0.333, "formation_energy_eV_per_atom": -0.755, "structure_is_from": "the Materials Project"}, {"formula": "Ag2OsCl6", "space_group": "P-1", "share_of_atoms": 0.333, "formation_energy_eV_per_atom": -0.64, "structure_is_from": "our own calculations"}, {"formula": "AgOsCl6", "space_group": "P4_2/m", "share_of_atoms": 0.296, "formation_energy_eV_per_atom": -0.658, "structure_is_by_analogy": true}, {"formula": "Os", "share_of_atoms": 0.037}], "energy_above_that_mixture_meV_per_atom": 34}, "notes_on_the_results": {"notes": ["Through its 6 Cl, Ag shares corners with 6 Cu and 6 Os. Through its 6 Cl, Cu shares edges with 3 Os, and corners with 6 Ag. Through its 6 Cl, Os shares edges with 3 Cu, and corners with 6 Ag.", "The band gap is direct, at a point near k = (0.67, −0.33, 0.33). Here k is in the reciprocal axes of the conventional cell.", "Spin–orbit coupling changes the gap by at most a third, and on average narrows the direct gaps by under a third of the least one, so the bands are taken not to be inverted by it.", "Without a U, the gap in r²SCAN of a compound with moments on an open d shell can be several times too narrow."]}, "run_times": {"relaxation_and_ground_state": ["The learned potential PET-MAD, first guess at the structure, which DFT may not use (18 atoms): 17 s on 4 vCPUs (Intel Xeon).", "r²SCAN single point, 6 runs (18 atoms): from 15 s (75 k-points, light settings) to 37 s (75 k-points, spin-polarised, light settings) on 4 vCPUs (Intel Xeon), summing to 3.0 min.", "r²SCAN single point, 13 runs (spin-polarised): from 6 s (18 atoms, 100 k-points, light settings) to 5.5 min (36 atoms, 160 k-points) on 16 vCPUs, summing to 15 min.", "r²SCAN relaxation, 2 runs (spin-polarised): 63 s (18 atoms, 144 k-points, 5 steps) and 98 s (36 atoms, 54 k-points, 6 steps) on 16 vCPUs (Intel Xeon).", "r²SCAN single point (18 atoms, 75 k-points, spin-polarised, light settings): 29 s on 16 vCPUs (Intel Xeon).", "r²SCAN single point (18 atoms, 75 k-points, spin-polarised, light settings): 89 s on 4 vCPUs (Intel Xeon).", "r²SCAN single point with band energies, 3 runs (18 atoms, spin-polarised): from 16 s (48 k-points, bands at 13 k-points) to 1.9 min (320 k-points, bands at 13 k-points) on 16 vCPUs (Intel Xeon), summing to 3.4 min.", "r²SCAN+SOC single point with band energies, 2 runs (18 atoms, 48 k-points): 43 s (bands at 13 k-points) and 59 s (with a search for the band edges over many further k-points) on 16 vCPUs (Intel Xeon).", "Together these used 6.5 vCPU-hours."]}}